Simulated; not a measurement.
{"formula": "BaY2Te4", "space_group": "Cmcm", "property": "band gap", "method": {"name": "HSE06, without phonons or spin–orbit coupling, but for the values that name the coupling", "program": "dft", "known_error": "In our tests on 150 semiconductors to which it gave 1 to 4 eV, HSE06 missed the measured gap by 0.3 eV on average, and was up to about 1 eV too narrow in ionic ones."}, "notes": ["HSE06's band edges were sought on its k-mesh, at points where the ground state's bands lie at or near their edges, and where its own levels pointed to a narrower gap. So a place that symmetry doesn't fix is usually taken from those bands, and is only rough.", "The change that spin–orbit coupling makes to the gap is from HSE06 made self-consistent with it.", "In our tests on 16 gaps under 4 eV, HSE06 with the coupling was 0.2 eV narrower than measured on average, and it can be 1 eV narrower in an ionic crystal.", "Coordinates of k are in the reciprocal axes of the conventional cell."], "structure": {"cell": {"a": 4.476, "b": 14.545, "c": 15.217}, "sites": [["Ba", "4c", 0, 0.1104, 0.25], ["Y", "8f", 0, 0.3651, 0.0657], ["Te", "4a", 0, 0, 0], ["Te", "4c", 0, 0.4349, 0.25], ["Te", "8f", 0, 0.2694, 0.6141]], "relaxed_in": "r²SCAN+rVV10", "starting_structure": "a calculated one from the Alexandria database"}, "values": {"band_gap_eV": 1.07, "gap_type": "indirect", "valence_top_at": "Γ", "conduction_bottom_at": "zone-boundary point k = (0, 1, 0)", "least_direct_gap_eV": 1.5, "least_direct_gap_at": "near k = (0, 0.83, 0.11)", "band_gap_with_spin_orbit_eV": 0.8, "least_direct_gap_with_spin_orbit_eV": 1.35}, "ground_state": {"method": "r²SCAN+rVV10", "program": "dft", "energy_above_hull_meV_per_atom": 28, "band_gap_eV": 0.75, "band_gap_with_spin_orbit_eV": 0.51, "magnetic_order": "none"}, "notes_on_the_results": {"notes": ["The remaining notes are on the crystal's structure and ground state.", "The crystal lies 28 meV per atom above another structure of this formula, a measured one (COD 1521658) in space group Pnma."]}, "run_times": {"this_property": ["HSE06 single point with band energies (14 atoms, 48 k-points, bands at 1 k-point): 37 s on 32 vCPUs (Intel Xeon).", "HSE06 single point with band energies (14 atoms, 12 k-points, bands at 1 k-point): 23 s on 16 vCPUs (Intel Xeon).", "HSE06+SOC single point with band energies (14 atoms, 12 k-points, bands at 1 k-point): 72 s on 32 vCPUs (Intel Xeon).", "Together these used 64 vCPU-minutes."]}}